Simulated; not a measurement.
{"formula": "SmBS3", "space_group": "Pna2_1", "property": "dielectric response", "method": {"name": "r²SCAN perturbation theory, at 0 K", "program": "our DFT code", "known_error": "In our tests against measurements, in r²SCAN, electronic permittivities of main-group and closed-shell compounds were typically 4% too high (65 crystals), and static ones under 20 were 4% off (85, mostly measured at room temperature), but no tested crystal had 4f in the core without being an oxide."}, "notes": ["The indices and the reflectance, at normal incidence, hold well below the gap and above the vibrations, and the polarisability is by Clausius and Mossotti's relation. A single permittivity is a mean over directions, and the single index and the reflectance follow from the mean electronic permittivity. The principal indices are listed lowest first, and the birefringence is their spread.", "Tensors have x along a and y in the plane of a and b, and a Born tensor is that of the atom at its site's listed position, with a row for each direction of the field. An element's sites are numbered in the structure's order.", "The listed frequencies are harmonic, at Γ and transverse, with each degenerate set given once. Stability away from Γ wasn't calculated.", "The static permittivity is for a cell that keeps its shape, so it leaves out any part from a piezoelectric strain.", "The remaining notes are on the crystal's structure and ground state.", "Sm is calculated as trivalent, with its 4f electrons held in the core, so their moment and levels are left out. Its PAW file is pslibrary's, regenerated with an added f projector that was set by agreement with VASP.", "Sm's empty 4f level may really lie below the conduction band, and narrow the gap.", "The gap in r²SCAN is usually too narrow, unless a real 4f level lies inside it."], "structure": {"cell": {"a": 7.389, "b": 6.078, "c": 8.854}, "sites": [["Sm", "4a", 0.1177, 0.0619, 0], ["B", "4a", 0.1435, 0.5998, 0.1697], ["S", "4a", 0.0043, 0.3867, 0.5082], ["S", "4a", 0.1741, 0.8318, 0.2976], ["S", "4a", 0.2061, 0.8655, 0.6988]], "relaxed_in": "r²SCAN", "starting_structure": "a measured one from the Crystallography Open Database"}, "values": {"static_permittivity": 13.7, "electronic_permittivity": 6.22, "ionic_permittivity": 7.49, "refractive_index": 2.49, "principal_refractive_indices": [2.431, 2.523, 2.527], "birefringence": 0.097, "reflectance_below_the_gap": 0.183, "electronic_polarisability_Å3_per_formula_unit": 15.1, "static_permittivity_tensor": [[12.2, 0, 0], [0, 16.6, 0], [0, 0, 12.4]], "electronic_permittivity_tensor": [[5.91, 0, 0], [0, 6.39, 0], [0, 0, 6.37]], "born_charges_e": [{"site": "Sm", "mean": 4.04, "tensor": [[3.85, -0.04, -0.35], [-0.08, 4.18, -0.53], [0.14, -0.38, 4.11]]}, {"site": "B", "mean": 1.7, "tensor": [[1.36, -0.95, 0.95], [-0.72, 1.92, 0.43], [0.87, 0.83, 1.83]]}, {"site": "S1", "mean": -1.95, "tensor": [[-2.15, -0.34, 0.81], [-0.31, -2.15, -0.02], [0.84, 0.07, -1.56]]}, {"site": "S2", "mean": -1.95, "tensor": [[-1.24, 0.54, 0.07], [0.52, -2.0, -0.12], [-0.13, -0.3, -2.6]]}, {"site": "S3", "mean": -1.85, "tensor": [[-1.81, -0.4, 0.02], [-0.37, -1.95, -0.57], [0.13, -0.62, -1.78]]}], "infrared_active_frequencies_cm-1": [74, 79, 84, 91, 95, 124, 125, 125, 133, 141, 143, 151, 155, 158, 168, 181, 187, 187, 189, 206, 212, 215, 229, 235, 278, 283, 287, 306, 310, 317, 424, 429, 429, 458, 462, 462, 809, 812, 821, 859, 879, 880], "permittivity_that_each_adds": [0.02, 0.07, 0.01, 1.85, 0.16, 0.05, 0.34, 0.09, 1.07, 0.91, 0.22, 0.52, 0.23, 0.0, 0.07, 0.5, 0.05, 0.02, 0.13, 0.08, 0.0, 0.31, 0.0, 0.0, 0.19, 0.0, 0.04, 0.08, 0.02, 0.0, 0.0, 0.01, 0.04, 0.0, 0.0, 0.0, 0.14, 0.04, 0.04, 0.11, 0.07, 0.0], "other_optical_frequencies_cm-1": [72, 90, 105, 134, 164, 169, 176, 188, 215, 275, 334, 428, 457, 820, 871], "highest_polar_longitudinal_frequency_cm-1": 897}, "ground_state": {"method": "r²SCAN", "program": "our DFT code", "energy_above_hull_meV_per_atom": 0, "magnetic_order_without_4f_moments": "none"}, "notes_on_the_results": {"notes": ["Of the 7.49 that the ions add to the mean permittivity, 1.85 comes from the vibration at 91 cm⁻¹ (kinetic energy 59% Sm and 39% S), 1.07 from that at 133 cm⁻¹ (70% S and 24% Sm) and 0.91 from that at 141 cm⁻¹ (67% S and 25% Sm). The polar vibrations' mean frequency, weighted by what each adds and taken over inverse squares, is 127 cm⁻¹.", "The lowest optical vibration's kinetic energy is 94% Sm, and the highest one's 85% B and 15% S."]}, "run_times": {"this_property": ["Our DFT code, r²SCAN DFPT Γ-point phonons, permittivity and Born charges with their ground state (20 atoms, 54 k-points, 96-point k-mesh for the field's response in a reduced basis): 15 min on 16 vCPUs (AMD EPYC)."]}}